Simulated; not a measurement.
{"formula": "PuNi2", "space_group": "Fd-3m", "property": "a calculation that gave no result", "of": {"calculation": "a slab", "settings": {"faces": 3, "most_electrons": 2100, "hybrid_electrons": 1200, "states": true, "thickness": 12, "hybrid": false}, "face": "(1 1 1)", "cut": "2 of 2"}, "method": {"name": "a slab, for the crystal as relaxed in r²SCAN", "program": "dft"}, "notes": ["The remaining notes are on the crystal's structure and ground state.", "A partly filled 5f shell has several states in r²SCAN, and a calculation can end in one that is up to 0.1 eV per atom above the lowest, with another gap and another ranking of the magnetic orders. In our tests, r²SCAN's volumes for metals with moments on plutonium ran from 6% too small to 10% too large.", "The ground state's moments on plutonium are the spins alone, without the orbital moments that spin–orbit coupling brings. The real moments on plutonium, and their order, may be quite different, and in many such metals they vanish.", "DFT can miss strong correlation in the 5f bands of plutonium, so the real states at the Fermi level may be quite different.", "r²SCAN can give a metal moments that are too large, or that the real one lacks, and can choose the wrong order."], "caution": "The crystal's structure or ground state is in some doubt; see the notes after the results.", "structure": {"origin_choice": 2, "cell": {"a": 7.092}, "sites": [["Pu", "8a", 0.125, 0.125, 0.125], ["Ni", "16d", 0.5, 0.5, 0.5]], "relaxed_in": "r²SCAN", "starting_structure": "a measured one from the Crystallography Open Database"}, "ground_state": {"method": "r²SCAN", "program": "dft", "energy_above_hull_meV_per_atom": 0, "magnetic_order": "antiferromagnetic"}, "notes_on_the_results": {"notes": ["The slab of (1 1 1) gave no values. A run needed more time or memory than it was given.", "The remaining notes are on the crystal's structure and ground state.", "Learned potentials relaxed some other structures of this formula and put them higher, and DFT didn't calculate them, so one may still be lower.", "Relaxing the crystal in its magnetic order failed or led to another order, so its structure is not its own minimum.", "Spin–orbit coupling takes the ground state's density of states at the Fermi level from 0.51 to 0.80 per eV per atom. So large a change may come from a sharp peak, and is then unreliable."]}, "run_times": {"this_calculation": ["The learned potential PET-OMat, first guess at the structure, which DFT may not use (12 atoms): 15 s on 4 vCPUs (Intel Xeon).", "The learned potential PET-OMat, screening and relaxations of candidate slabs, 3 runs (at most 96 atoms): from 51 s (1 face) to 2.4 min (7 faces) on 16 vCPUs (AMD EPYC), summing to 4.5 min.", "r²SCAN relaxation in a fixed cell, with its SCF unconverged, 9 runs (spin-polarised, cell with vacuum): from 34 min (36 atoms, 40 k-points) to 3.5 h (60 atoms, 20 k-points) on 16 vCPUs (AMD EPYC), summing to 15 h.", "r²SCAN relaxation in a fixed cell, out of memory, 4 runs (spin-polarised, cell with vacuum): from 5 s (48 atoms, 36 k-points) to 15 s (60 atoms, 20 k-points) on 32 vCPUs (AMD EPYC), summing to 33 s.", "r²SCAN relaxation in a fixed cell, unfinished (36 atoms, 40 k-points, spin-polarised, cell with vacuum): 5.0 h on 32 vCPUs (AMD EPYC).", "r²SCAN relaxation in a fixed cell, 2 runs (spin-polarised, cell with vacuum): 26 min (24 atoms, 64 k-points, 5 steps) and 3.4 h (48 atoms, 32 k-points, 7 steps) on 16 vCPUs (AMD EPYC).", "r²SCAN single point, 2 runs (24 atoms, spin-polarised): 11 min (660 k-points) and 13 min (121 k-points, cell with vacuum) on 16 vCPUs (AMD EPYC).", "r²SCAN single point, 2 runs (spin-polarised): 4.3 min (12 atoms, 1,210 k-points) and 50 min (48 atoms, 66 k-points, cell with vacuum) on 32 vCPUs (AMD EPYC).", "r²SCAN single point, with its SCF unconverged, 2 runs (spin-polarised): 3.9 min (12 atoms, 1,210 k-points) and 20 min (24 atoms, 660 k-points) on 16 vCPUs (AMD EPYC).", "r²SCAN single point, out of memory (24 atoms, 660 k-points, spin-polarised): 5 s on 32 vCPUs (AMD EPYC).", "Together these used 498 vCPU-hours."]}}